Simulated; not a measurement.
{"formula": "BaS", "space_group": "Fm-3m", "property": "relaxed structure and ground state", "method": {"name": "BEEF-vdW", "program": "VASP 6.6.1", "in_general": "The crystal is relaxed with density functional theory in VASP, a plane-wave PAW code, using BEEF-vdW, a nonlocal van der Waals functional that was trained on molecules, solids and surfaces, with spin. DFT starts from a learned potential's guess (PET-MAD or PET-OMat) where that lies near the starting structure, and from the starting structure too where the guess goes far. A few collinear magnetic orders are tried wherever a moment survives, and the relaxation keeps the starting symmetry unless such an order lowers it. All this is at 0 K, for perfectly ordered crystals, without zero-point energy, spin–orbit coupling or a Hubbard U. VASP gives the energies, forces and stresses, and our own optimiser moves the atoms and the cell, with the stress corrected for the finite cutoff."}, "values": {"volume_Å3_per_atom": 33.73, "density_g_per_cm3": 4.17, "formation_energy_eV_per_atom": -2.227, "band_gap_eV": 2.4, "least_direct_gap_eV": 2.53, "magnetic_order": "none"}, "structure": {"cell": {"a": 6.462}, "sites": [["Ba", "4a", 0, 0, 0], ["S", "4b", 0.5, 0.5, 0.5]], "relaxed_in": "BEEF-vdW", "starting_structure": "a measured one from the Crystallography Open Database", "before_relaxation": {"space_group": "Fm-3m", "cell": {"a": 6.388}, "sites": [["Ba", "4a", 0, 0, 0], ["S", "4b", 0.5, 0.5, 0.5]]}}, "measured": ["Measured at an unlisted temperature: a = 6.388 Å (Wyckoff, Crystal Structures, volume 1, 1963; COD 9008600). The relaxed volume is 3.5% larger."], "notes_on_the_results": {"notes": ["Relaxed BaS: space group Fm-3m, 2 atoms in the primitive cell, 33.73 Å³ per atom, 4.17 g/cm³", "Neighbours: Ba has 6 S at 3.23 Å [BaS₆ octahedron]. S has 6 Ba at 3.23 Å.", "Formation energy: −2.227 eV per atom, from bcc Ba (space group Im-3m) and orthorhombic S₈ (space group Fddd).", "Magnetism: no moments survive from a start with parallel spins.", "Band gap (BEEF-vdW): 2.40 eV, indirect, from Γ to X. The least direct gap is 2.53 eV, at X."]}, "run_times": {"this_calculation": ["VASP, BEEF-vdW single point, 2 runs (2 atoms): 18 s (7×7×7 k-mesh) and 24 s (4×4×4 k-mesh, spin-polarised, light settings) on 16 vCPUs (AMD EPYC).", "The learned potential PET-OMat, finite-difference Hessian to precondition DFT's relaxation (2 atoms): 6 s on 4 vCPUs (AMD EPYC).", "VASP, BEEF-vdW relaxation (2 atoms, 4×4×4 k-mesh, 3 steps): 29 s on 16 vCPUs (AMD EPYC).", "VASP, BEEF-vdW single point with band energies (2 atoms, 5×5×5 k-mesh, bands at 66 k-points): 25 s on 16 vCPUs (AMD EPYC).", "Together these used 26 vCPU-minutes."]}}